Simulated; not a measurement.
{"formula": "Zr2Mn3", "space_group": "Fdd2", "property": "magnetic ground state among collinear orders", "method": {"name": "r²SCAN", "program": "dft", "known_error": "On metals of V to Ni other than oxides and halides in our tests, it told rightly whether a magnet has a net moment or is an antiferromagnet in 82 of 96, made strong magnets' net moments 14% too large on average, and gave moments to 13 of 22 that have no magnetic order. Its competing phases and elements may have used any of our builds. Put on one zero, their energies agreed within 0.13 meV per atom in nine of ten, but about one magnetic run in fifty ended in another state."}, "notes": ["The moments are spins alone, and a site's is that within a sphere whose radius is about 0.4 of its atom's shortest bond.", "A label such as Mn1 counts that element's sites, in the structure's order.", "The polarisation is averaged over about 0.1 eV.", "Moments that are too large can reverse the polarisation's sign, as they do in iron.", "In our tests r²SCAN made most magnetic metals' net moments too large, a few by over half. A weak moment can be several times too large, and even a large one may not be real.", "r²SCAN's large moments on Mn made several metals' volumes over 5% too large in our tests."], "caution": "Some of these results are doubtful; see the notes after them.", "values": {"magnetic_order": "ferrimagnetic", "kind_of_order_is_decided_in_this_method": true, "net_moment_μB_per_formula_unit": 8.15, "magnetisation_T": 1.05, "site_moments_μB": {"Zr": -0.64, "Mn1": 3.45, "Mn2": 3.44}, "spin_polarisation_at_fermi_level_percent": 6, "list_of_orders": [{"order": "parallel spins on Mn1 and Mn2 with Zr opposed", "energy_meV_per_magnetic_atom": 0}, {"order": "spins opposed in 1/4 of the Mn1–Mn2 pairs at 2.59 Å, 1/4 at 2.64 Å and none of the Mn2–Mn2 pairs at 2.78 Å, with much smaller moments on some of the Zr", "energy_meV_per_magnetic_atom": 103}, {"order": "spins opposed in half of the Mn1–Mn2 pairs at 2.59 Å, half at 2.64 Å and none of the Mn2–Mn2 pairs at 2.78 Å", "energy_meV_per_magnetic_atom": 108}, {"order": "spins opposed in all of the Mn1–Mn2 pairs at 2.59 Å, all at 2.64 Å and none of the Mn2–Mn2 pairs at 2.78 Å, with much smaller moments on Zr", "energy_meV_per_magnetic_atom": 191}]}, "structure": {"cell": {"a": 9.647, "b": 13.755, "c": 5.43}, "sites": [["Zr", "16b", 0.0723, 0.1953, 0], ["Mn", "8a", 0, 0, 0.1424], ["Mn", "16b", 0.0717, 0.1163, 0.5076]], "relaxed_in": "r²SCAN", "starting_structure": "a calculated one from the Alexandria database"}, "ground_state": {"method": "r²SCAN", "program": "dft", "energy_above_hull_meV_per_atom": 108}, "notes_on_the_results": {"notes": ["By their coarse meshes of k-points, the list's energies can be several meV off.", "The crystal's relaxation moved far from the starting structure.", "This is the lowest state found from 36 collinear starts. The list's distances and energies, per Mn, are from rougher runs with fewer k-points, on one structure close to the final one. With the two compared states relaxed and with the full k-points, the best other state whose large spins aren't parallel (spins opposed in half of the Mn1–Mn2 pairs at 2.59 Å, half at 2.64 Å and none of Mn2–Mn2 at 2.78 Å) lies 26 meV per Mn higher. The list leaves out further states, from +131 up.", "The best other state has relaxed into a structure that differs from the ground state's by a strain of up to 3.9% and shifts of up to 0.51 Å. A start with parallel spins that is relaxed from there reaches no clearly lower form."]}}